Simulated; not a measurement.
{"formula": "Mn3CoIr12", "space_group": "P4/mmm", "property": "magnetic ground state among collinear orders", "method": {"name": "r²SCAN", "program": "dft", "known_error": "On metals of V to Ni other than oxides and halides in our tests, it told rightly whether a magnet has a net moment or is an antiferromagnet in 82 of 96, made strong magnets' net moments 14% too large on average, and gave moments to 13 of 22 that have no magnetic order. Its competing phases and elements may have used any of our builds. Put on one zero, their energies agreed within 0.13 meV per atom in nine of ten, but about one magnetic run in fifty ended in another state."}, "notes": ["The moments are spins alone, and a site's is that within a sphere whose radius is about 0.4 of its atom's shortest bond.", "A label such as Mn1 counts that element's sites, in the structure's order.", "The values with spin–orbit coupling rest on a further run, with no atom moved and the spins started along c. All the others leave it out.", "Moments that are too large can reverse the polarisation's sign, as they do in iron.", "r²SCAN puts the magnetic metals Cr, Fe and Co too low in energy beside many of their compounds, so one that has been made can seem unstable, most of all where that element is among its competing phases.", "In our tests r²SCAN made most magnetic metals' net moments too large, a few by over half. A weak moment can be several times too large, and even a large one may not be real."], "caution": "Some of these results are doubtful; see the notes after them.", "structure": {"cell": {"a": 3.808, "c": 15.265}, "sites": [["Mn", "1a", 0, 0, 0], ["Mn", "2g", 0, 0, 0.2522], ["Co", "1b", 0, 0, 0.5], ["Ir", "1c", 0.5, 0.5, 0], ["Ir", "1d", 0.5, 0.5, 0.5], ["Ir", "2h", 0.5, 0.5, 0.2509], ["Ir", "4i", 0, 0.5, 0.1257], ["Ir", "4i", 0, 0.5, 0.377]], "relaxed_in": "r²SCAN", "starting_structure": "a calculated one from the Alexandria database"}, "values": {"magnetic_order": "ferrimagnetic", "kind_of_order_is_decided_in_this_method": true, "net_moment_μB_per_formula_unit": 0.07, "magnetisation_T": 0.004, "site_moments_μB": {"Mn1": 3.42, "Mn2": -3.42, "Co": 1.99, "Ir2": 0.37, "Ir3": 0.1, "Ir5": 0.29}, "spin_polarisation_at_fermi_level_percent": -11, "with_spin_orbit": {"sizes_of_spin_moments_μB": {"Mn": 3.41, "Co": 1.93, "Ir": {"from": 0.03, "to": 0.32}}, "net_spin_moment_μB_per_formula_unit": 0.22}, "without_it_on_the_same_k_points": {"sizes_of_spin_moments_μB": {"Mn": 3.42, "Co": 1.97, "Ir": {"from": 0.02, "to": 0.36}}, "net_spin_moment_μB_per_formula_unit": 0.01}, "list_of_orders": [{"order": "the ground state's order (spins opposed in all of the Mn1–Mn2 pairs at 3.80 Å, none of the Mn1–Mn1 pairs at 3.81 Å and all of the Co–Mn2 pairs at 3.83 Å)", "energy_meV_per_magnetic_atom": -106}, {"order": "Co opposed to Mn (spins opposed in none of the Mn1–Mn2 pairs at 3.80 Å, none of the Mn1–Mn1 pairs at 3.81 Å and all of the Co–Mn2 pairs at 3.83 Å)", "energy_meV_per_magnetic_atom": -73}, {"order": "spins opposed in none of the Mn1–Mn2 pairs at 3.80 Å, half of the Mn1–Mn1 pairs at 3.81 Å and all of the Co–Mn2 pairs at 3.83 Å", "energy_meV_per_magnetic_atom": -57}, {"order": "parallel spins", "energy_meV_per_magnetic_atom": 0}]}, "ground_state": {"method": "r²SCAN", "program": "dft", "energy_above_hull_meV_per_atom": 30}, "notes_on_the_results": {"notes": ["By their coarse meshes of k-points, the list's energies can be several meV off.", "The polarisation is averaged over about 0.1 eV, and is negative since it favours the minority spin.", "Spins are opposed in all of the Co–Mn2 pairs at 3.78 Å and in none of the Co–Co pairs at 3.81 Å.", "This is the lowest state found from 13 collinear starts. The list's distances and energies, per Mn or Co atom, are from rougher runs with fewer k-points, on the structure relaxed from parallel spins. With the two compared states relaxed and with the full k-points, this state lies 111 meV per Mn or Co atom below parallel spins. The list leaves out further states, from −55 up."]}}